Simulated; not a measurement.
{"formula": "HfNi4Ga", "space_group": "F-43m", "property": "plasma frequency and Fermi velocity", "method": {"name": "r²SCAN", "program": "The DFT code and BoltzTraP2 26.3.1", "known_error": "In our tests on 28 metals, its plasma frequencies missed the measured ones by 13% in the median and were mostly too high, most of all in the magnets Fe and FeSn, at 1.7 and 2.6 times the measured."}, "notes": ["BoltzTraP2 interpolated the bands from 104 irreducible k-points. The sums over the Fermi surface are at 300 K, without spin–orbit coupling. The plasma frequency is Drude's, unscreened. All electrons are taken to have one mean free path λ, which isn't calculated. Correlations that make electrons heavier are left out."], "structure": {"cell": {"a": 6.704}, "sites": [["Hf", "4a", 0, 0, 0], ["Ni", "16e", 0.6245, 0.6245, 0.6245], ["Ga", "4c", 0.25, 0.25, 0.25]], "relaxed_in": "r²SCAN", "starting_structure": "a calculated one from the Alexandria database"}, "values": {"plasma_frequency_eV": 3.17, "rms_fermi_velocity_1e5_m_per_s": 2.95, "resistivity_times_mean_free_path_1e-16_ohm_m2": 15.6}, "ground_state": {"method": "r²SCAN", "program": "dft", "energy_above_hull_meV_per_atom": 57, "magnetic_order": "none"}, "notes_on_the_results": {"notes": ["On their own k-mesh, these sums have 0.55 states per eV and atom at the Fermi level."]}, "run_times": {"this_property": ["r²SCAN single point with band energies, 3 runs (6 atoms, 9×9×9 k-mesh): from 11 s (bands at 45 k-points) to 50 s (bands at 320 k-points) on 4 vCPUs, summing to 76 s.", "BoltzTraP2, band interpolation and Boltzmann transport, 2 runs (6 atoms, 6 bands): 6 s (45 irreducible k-points) and 6 s (104 irreducible k-points) on 4 vCPUs (AMD EPYC).", "Together these used 5.9 vCPU-minutes."]}}